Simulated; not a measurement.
{"property": "capture of carriers at a defect's level", "host": "wurtzite GaN", "formula": "GaN", "space_group": "P6_3mc", "defect": "Ge on a site of Ga next to Mn on a site of Ga", "symbol": "Ge_Ga–Mn_Ga", "level": "(+2/+1)", "series": ["Capture at the levels of Ge_Ga–Mn_Ga in wurtzite GaN", "Capture at the (+2/+1) level of Ge_Ga in wurtzite GaN, alone and with a neighbouring defect", "Capture at the (+2/+1) level of Mn_Ga in wurtzite GaN, alone and with a neighbouring defect"], "method": "Every value is calculated by DFT, and not measured, in our plane-wave PAW DFT code. Each is under its method's name: the screened hybrid HSE06; DD-r²SCAN, which is r²SCAN with a share of 1/ε∞ = 0.184 of unscreened exact exchange; the middle-range hybrid HISS; or plain r²SCAN, whose gap is too narrow. The cell has 156 sites, on r²SCAN's lattice, with one mean-value k-point and smooth cutoffs centred on 480 eV (HSE06 and HISS) and 510 eV (DD-r²SCAN and r²SCAN). Each charge's start came from a search of many sites, shapes and spins in r²SCAN and HSE06, on an earlier build. HSE06 relaxed those starts. To find two states that a downhill path joins, one charge's structure is then given the other charge and relaxed. Each method relaxed both states at those spins, and followed each along the line through the minima, with closed shells kept unpolarised. Lower electronic states were searched for at both minima's structures, and not at the other points. The points take a looser SCF tolerance than the default, which moved a test's energy by under 0.2 meV. Where the carrier leaves its orbital on the defect, the difference of the two curves is extended as a straight line. Levels have Kumagai and Oba's correction (Phys. Rev. B 89, 195205), and count from that method's own band edges. The ions beyond the cell are added, as a second vibration that a point charge displaces, to the relaxation energies, Huang–Rhys factors, light, barriers and cross-sections. Cross-sections follow Alkauskas, Yan and Van de Walle (Phys. Rev. B 90, 075202), on each method's anharmonic curves. All take HSE06's electron–phonon coupling with the bands within 26 meV of the edge, uncorrected for the cell's charge, and a point charge's Sommerfeld factor at HSE06's harmonic mean mass. That analysis is by our own code. There is no spin–orbit coupling, dispersion term, vibrational entropy or narrowing of the gap by vibrations.", "lab_check": {"result": "This kind missed most of the marks that were set before it was compared with measurements. Only its levels passed. The figures are HSE06's, mostly for Si, Ge and GaN, and no gate oxide or silicon nitride was checked.", "levels": "Passed in HSE06 and DD-r²SCAN, and missed in the other two. 55 of 57 were found, and missed by 0.13 eV on average (10% of the gap), and by up to 0.67. DD-r²SCAN's missed by 0.13, HISS's by 0.18 and r²SCAN's by 0.28. Differences within a host missed by 0.14 eV, which is 90% of their mean size, though those over 0.2 eV had the right sign in 93% of pairs. The only three in oxides (Ga₂O₃ and ZnO) were all about 0.4 eV too shallow (34 to 71% of their depth). HSE06's gaps of GaN and AlN are 8% too narrow, and the other hybrids' 5 to 16% too wide. Oxides' gaps may be further off.", "relaxation_energies": "Missed. 20 were too large by 0.17 eV on average (53% of the measured mean), as an offset and not a factor, and the other hybrids' were larger still. In GaN about 0.07 eV of that comes from how the measured ones are defined. Changes within a host were good to 28%, and those over 0.1 eV had the right sign in 96% of pairs. Ten phonon energies were 37% too low, largely as they leave out the ions beyond the cell.", "light": "Missed. All 16 energies were too low, by 0.45 eV on average (17%; DD-r²SCAN's missed by 12% and HISS's by 11%) and by up to 1.3 in ZnO, though changes over 0.2 eV within a host all had the right sign. Ten widths in GaN were within 11% on average, but their order was unreliable.", "cross_sections": "Missed badly. 30 of 44 got a value. The 16 that release under three times their relaxation energy were off by a median factor of 10, and by up to 10⁵. The other 14 were off by a median factor of about 6,000, and by up to 10¹⁰ or more, nearly all too low, as were all 7 at attractive centres.", "barriers": "Missed. The cross-sections' own had a value for only 11, which missed by 0.02 eV on average, or as much as their size. Of the 16 classical barriers on the curves, 8 were under 0.1 eV, and the rest were 0.12 to 2.3 eV. So a high barrier or a small cross-section here doesn't show that the real capture is slow."}, "known_error": "A random sample, of 69 levels of 25 defects, was repeated in HSE06 in a cell about twice as large, at one k-point. In gaps over 2 eV the levels moved by 0.3% of the gap on average, the relaxation energies by 1.5% of their mean and the barriers by 5% of theirs. In narrower gaps those were 1.3%, 7% and 27%, the last mostly in a few cases. Cross-sections typically moved under twofold, but at worst by over 10⁵ (in Ge). By the later, fuller set of those repeats, about one in nine distances between the minima, and one in seven Huang–Rhys factors, moved by 10% or more. Searching 26 crossings in all coordinates changed their barriers by about 20% of their mean, and lowered 5 by over 0.1 eV. In a small cell, VASP's HSE06 repeated 172 sums of the two relaxation energies to 0.3% of their mean in the wider gaps, and to 0.5% in the narrower. In one more it ended in another electronic state, and was 55% higher. A barrier that rests on an extended curve is rough. Searching 61 defects again, with three times the random moves, found a lower state at 7 of their 183 stable charges (4%).", "definitions": "Q is the mass-weighted distance along the straight line from the higher charge's minimum (x = 0) to the lower's (x = 1). A charge's relaxation energy is its energy at the other's structure above its own minimum. Its phonon energy is from the cell's curvature along Q about that minimum, and its Huang–Rhys factor counts the phonons in its relaxation. A barrier on the curves is the least classical energy at which the two states meet, with the carrier at its band's edge. Tunnelling or a crossing off the line can make a real activation energy far lower, and a repulsive centre's field adds to it. Marcus's is (released − λ)²/4λ, for the mean relaxation energy λ, where the two are within twofold. A capture is inverted if it releases more than the final charge's relaxation energy. Light's energies are vertical ones, between the level and that band's edge. They're given where they lie in the gap and both charges keep the carrier on the defect, and don't show that it glows. A width is at half height, for a Gaussian. It takes one vibration along the line for all those in the cell, and so is narrower than they would give wherever soft and stiff ones both take part. A cross-section is for direct capture by many phonons alone, into one final structure, and is the coefficient over √(3kT/m), with the density-of-states mass. It leaves out capture through excited or hydrogen-like states, other vibrations, Auger capture and light, so a real one can be far larger. The carrier is taken to be in its band, though many oxides trap holes by themselves. A host's atom between the sites, with an empty site beside it, has sometimes just swung aside by about 1 Å, with its bonds whole. A small v is a vacancy.", "notes_with_values_in_HSE06_unless_they_name_another_method": ["Some of these results are doubtful; see the notes after them."], "band_gap_eV": {"HSE06": 3.21, "DD-r²SCAN": 3.69, "HISS": 4.06, "r²SCAN": 2.36}, "level_above_valence_band_eV": {"HSE06": 0.45, "DD-r²SCAN": 0.6, "HISS": 0.44, "r²SCAN": 0.38}, "distance_between_the_minima_u½Å": {"HSE06": 1.38, "DD-r²SCAN": 1.36, "HISS": 1.35, "r²SCAN": 1.36}, "longest_move_of_an_atom_Å": {"HSE06": 0.14, "DD-r²SCAN": 0.14, "HISS": 0.14, "r²SCAN": 0.14}, "part_of_each_relaxation_energy_from_ions_beyond_the_cell_eV": 0.14, "states": [{"charge": 2, "net_spin_μB": 3, "structure_in_HSE06": "One Ge lies on a 4-fold site of Ga, with 4 N at 1.87 to 1.88 Å. One Mn lies on a 4-fold site of Ga, with 4 N at 1.85 to 2.00 Å. Those two atoms are 3.24 Å apart.", "relaxation_energy_eV": {"HSE06": 0.6, "DD-r²SCAN": 0.58, "HISS": 0.59, "r²SCAN": 0.55}, "phonon_energy_meV": {"HSE06": 47, "DD-r²SCAN": 47, "HISS": 48, "r²SCAN": 45}, "Huang_Rhys_factor": {"HSE06": 11.0, "DD-r²SCAN": 11.0, "HISS": 11.0, "r²SCAN": 11.0}}, {"charge": 1, "net_spin_μB": 4, "structure_in_HSE06": "One Ge lies on a 4-fold site of Ga, with 4 N at 1.85 to 1.89 Å. One Mn lies on a 4-fold site of Ga, with 4 N at 1.92 to 2.08 Å. Those two atoms are 3.24 Å apart.", "relaxation_energy_eV": {"HSE06": 0.72, "DD-r²SCAN": 0.71, "HISS": 0.75, "r²SCAN": 0.64}, "phonon_energy_meV": {"HSE06": 49, "DD-r²SCAN": 50, "HISS": 52, "r²SCAN": 47}, "Huang_Rhys_factor": {"HSE06": 13.0, "DD-r²SCAN": 13.0, "HISS": 13.0, "r²SCAN": 12.0}}], "electron_capture": {"reaction": "Ge_Ga–Mn_Ga(+2) + e⁻ → Ge_Ga–Mn_Ga(+1)", "centre": "attractive", "energy_released_eV": {"HSE06": 2.77, "DD-r²SCAN": 3.09, "HISS": 3.62, "r²SCAN": 1.99}, "barrier_rests_on_an_extended_curve_in": "HSE06, DD-r²SCAN, HISS and r²SCAN", "barrier_on_the_curves_eV": {"HISS": "over 2.5"}, "Marcus's_barrier_eV": {"HSE06": 1.69, "DD-r²SCAN": 2.33, "HISS": "over 2.5", "r²SCAN": 0.82}, "emitted_light_eV": {"HSE06": 2.05, "DD-r²SCAN": 2.38, "HISS": 2.87, "r²SCAN": 1.35}, "its_width_at_0_K_eV": {"HSE06": 0.49, "DD-r²SCAN": 0.5, "HISS": 0.52, "r²SCAN": 0.46}, "absorbed_light_that_frees_the_carrier_eV": {"DD-r²SCAN": 3.66}, "doubts_on_the_cross_section": "In HSE06 the capture releases over three times its relaxation energy, where one vibration gives far too little, and other routes usually take over. An attractive centre often captures much faster through its hydrogen-like states.", "direct_multiphonon_cross_section_at_300_K_cm²": {"HSE06": "under 1e-24", "DD-r²SCAN": "under 1e-24", "HISS": "under 1e-24", "r²SCAN": 4.5e-21}, "in_HSE06": {"coupling_eV_per_u½Å": 0.0066, "coupling_taken_at": "Ge_Ga–Mn_Ga(+1)", "Sommerfeld_factor_at_300_K": 15.0}}, "hole_capture": {"reaction": "Ge_Ga–Mn_Ga(+1) + h⁺ → Ge_Ga–Mn_Ga(+2)", "centre": "repulsive", "energy_released_eV": {"HSE06": 0.45, "DD-r²SCAN": 0.6, "HISS": 0.44, "r²SCAN": 0.38}, "barrier_rests_on_an_extended_curve_in": "DD-r²SCAN", "barrier_on_the_curves_eV": {"HSE06": 0.01, "DD-r²SCAN": 0.0, "HISS": 0.01, "r²SCAN": 0.02}, "Marcus's_barrier_eV": {"HSE06": 0.02, "DD-r²SCAN": 0.0, "HISS": 0.02, "r²SCAN": 0.02}, "absorbed_light_that_frees_the_carrier_eV": {"HSE06": 1.16, "DD-r²SCAN": 1.31, "HISS": 1.19, "r²SCAN": 1.02}, "direct_multiphonon_cross_section_at_300_K_cm²": {"HSE06": 8.9e-17, "DD-r²SCAN": 1.4e-16, "HISS": 8.7e-17, "r²SCAN": 7.5e-17}, "its_range_among_the_hybrids_in_decades": 0.2, "in_HSE06": {"coupling_eV_per_u½Å": 0.061, "coupling_taken_at": "Ge_Ga–Mn_Ga(+2)", "Sommerfeld_factor_at_300_K": 0.0056, "coefficient_at_300_K_cm³_per_s": 9e-10, "cross_section_cm²": {"150 K": 2.1e-17, "450 K": 1.6e-16}, "its_activation_energy_near_300_K_eV": 0.04}}, "agreement_between_methods": {"the_level_lies": {"in the gap's lower half": "HSE06, DD-r²SCAN, HISS and r²SCAN"}, "the_lower_barrier_on_the_curves_is": {"the hole's": "HSE06, DD-r²SCAN, HISS and r²SCAN"}, "the_electron's_capture_is": {"inverted": "HSE06, DD-r²SCAN, HISS and r²SCAN"}, "the_hole's_capture_is": {"not inverted": "HSE06, HISS and r²SCAN", "inverted": "DD-r²SCAN"}, "range_of_λ_among_the_hybrids_as_percent_of_its_mean": 4}, "atoms_in_HSE06": {"orbital_that_takes_the_carrier": "By Löwdin's projections at x = 0.5 and one k-point, which can make like atoms differ, it has 37% on Mn1 (mostly d), 24% on N1 (mostly p) and 15% on N5 (mostly p), and 3% on the half of the atoms that is furthest from the defect.", "bonds_and_near_distances_that_change_most_Å_from_+2_to_+1": ["N1–Mn1 1.854 → 1.967", "N5–Mn1 1.868 → 1.963", "N5–Ga2 2.014 → 1.927", "Ga1–N1 2.001 → 1.915", "N3–Mn1 2.003 → 2.083", "N1–Ga3 1.998 → 1.941"], "columns": "atom | place at x = 0, in Å from the defect's middle | move to x = 1, in Å | moments at x = 0 and 1, in μB | Bader charges likewise", "nearest_atoms": ["Ge1 | -0.81 -1.40 0.01 | 0.00 0.03 -0.01 | 0.02 0.02 | 2.12 2.12", "Mn1 | 0.81 1.40 -0.01 | 0.03 0.01 0.01 | 2.98 3.68 | 1.66 1.57", "N1 | 2.33 0.53 -0.60 | 0.10 -0.10 -0.01 | -0.07 0.05 | -1.51 -1.67", "N2 | 0.80 1.41 1.85 | 0.02 0.00 0.06 | -0.06 -0.05 | -1.51 -1.58", "N3 | -0.80 0.36 -0.60 | -0.05 0.01 -0.03 | 0.07 0.07 | -1.67 -1.70", "N4 | -2.34 -2.28 -0.61 | 0.00 0.00 0.00 | 0.01 0.01 | -1.67 -1.68", "N5 | 0.85 3.18 -0.58 | -0.07 0.10 -0.02 | -0.03 0.04 | -1.56 -1.67", "N6 | 0.73 -2.27 -0.61 | 0.00 0.00 0.00 | 0.00 0.00 | -1.67 -1.68", "N7 | -0.80 -1.38 1.89 | 0.00 0.01 -0.01 | 0.00 0.00 | -1.67 -1.68", "Ga1 | 2.37 -1.37 0.03 | 0.04 -0.01 -0.01 | 0.01 0.02 | 1.69 1.69", "Ga2 | -0.81 4.15 0.03 | 0.00 0.02 -0.01 | 0.01 0.02 | 1.69 1.69", "Ga3 | 4.01 1.43 0.02 | -0.01 -0.04 -0.01 | 0.01 0.02 | 1.69 1.69"]}, "curves_in_HSE06": {"columns": "x | Q in u½Å | the cell's energy in eV above its own minimum, of Ge_Ga–Mn_Ga(+2) | of Ge_Ga–Mn_Ga(+1). Brackets mark a point that the curve leaves out, as one charge's electrons are changing their state there or before it, and a dash one that wasn't obtained.", "points": ["-2.08 | -2.87 | 2.615 | –", "-1.56 | -2.15 | 1.415 | –", "-1.05 | -1.45 | 0.617 | –", "-0.54 | -0.74 | 0.153 | (1.279)", "0.00 | 0.00 | 0.000 | 0.574", "0.25 | 0.35 | 0.031 | 0.321", "0.50 | 0.69 | 0.120 | 0.141", "0.75 | 1.04 | 0.263 | 0.035", "1.00 | 1.38 | 0.453 | 0.000", "1.50 | 2.07 | (0.943) | 0.136", "2.05 | 2.84 | (1.497) | 0.591", "2.63 | 3.64 | – | 1.389", "3.26 | 4.51 | – | 2.584"]}, "host_crystal": {"primitive_cell_Å": ["3.1839 0.0000 0.0000", "-1.5920 2.7574 0.0000", "0.0000 0.0000 5.1846"], "supercell_matrix": [[3, -1, 1], [-2, -3, 2], [1, -2, -2]], "nearest_image_Å": 12.6, "means_over_directions_in_r²SCAN": {"optical_permittivity": 5.43, "static_permittivity": 9.95, "mean_longitudinal_optical_phonon_meV": 91}, "masses_of_one_band_and_valley_in_HSE06": {"electron": {"density_of_states": 0.2, "harmonic_mean": 0.2}, "hole": {"density_of_states": 1.4, "harmonic_mean": 0.51}}}, "notes_on_the_results": {"notes_with_values_in_HSE06_unless_they_name_another_method": ["In the search for starts this pair at +2 lay above its separated parts at every Fermi level, so there it isn't bound, and would last only while they can't move."]}, "run_times": ["HSE06 relaxation and search for lower electronic states in our DFT code, 3 runs (156 atoms): 35 to 47 s each on one H100.", "HSE06 in our DFT code: both charges' relaxations, the points of both curves, and the searches for lower electronic states (156 atoms): 265 s on one H100.", "HSE06 relaxation of the perfect supercell, and band edges in the primitive cell, in our DFT code (156 atoms): 19 s on one H200.", "HSE06 electron–phonon couplings with the band edges in our DFT code (156 atoms): 184 s on one H100.", "DD-r²SCAN in our DFT code: both charges' relaxations, the points of both curves, and the searches for lower electronic states (156 atoms): 319 s on one H100.", "DD-r²SCAN relaxation of the perfect supercell, and band edges in the primitive cell, in our DFT code (156 atoms): 17 s on one H200.", "HISS in our DFT code: both charges' relaxations, the points of both curves, and the searches for lower electronic states (156 atoms): 329 s on one H100.", "HISS relaxation of the perfect supercell, and band edges in the primitive cell, in our DFT code (156 atoms): 28 s on one H200.", "r²SCAN in our DFT code: both charges' relaxations, the points of both curves, and the searches for lower electronic states (156 atoms): 1,376 s on 32 vCPUs (AMD EPYC 9755).", "r²SCAN relaxation of the perfect supercell, and band edges in the primitive cell, in our DFT code (156 atoms): 12 s on one H200."]}